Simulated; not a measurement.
{"formula": "TiPd", "space_group": "Pmma", "property": "Bader charges", "method": {"name": "r²SCAN, with Bader's analysis of the density", "program": "our DFT code", "known_error": "In our tests on over 100 crystals, our DFT code's and VASP's mean charges of an element differed by 0.01 e in the median, and by about 0.3 e at most, in perchlorates, where our DFT code's match a calculation with all the electrons."}, "notes": ["A Bader charge is not an oxidation state: in a salt it's usually smaller, and in an alloy it also counts how the atoms share the space.", "Our own script averages the atoms' charges, and gives any maximum of the density on a bond between two like atoms of a non-metal or metalloid to those atoms.", "Electrons between the atoms, as in an electride, count as an atom's unless the density has a maximum there.", "The remaining notes are on the crystal's structure and ground state.", "A real form can lie above another if it is made at high pressure or temperature. DFT can also misrank two forms, as r²SCAN puts rutile above anatase, and hcp Co above bcc."], "caution": "The crystal's structure or ground state is in some doubt; see the notes after the results.", "structure": {"cell": {"a": 4.505, "b": 2.838, "c": 4.86}, "sites": [["Ti", "2e", 0.25, 0, 0.193], ["Pd", "2f", 0.25, 0.5, 0.6823]], "relaxed_in": "r²SCAN", "starting_structure": "a calculated one from the Materials Project"}, "values": {"mean_charges_e": {"Ti": 1.28, "Pd": -1.28}, "mean_basin_volumes_Å3": {"Ti": 10.8, "Pd": 20.2}}, "ground_state": {"method": "r²SCAN", "program": "our DFT code", "energy_above_hull_meV_per_atom": 6, "magnetic_order": "antiferromagnetic", "kind_of_order_is_decided_in_this_method": false}, "notes_on_the_results": {"notes": ["The remaining notes are on the crystal's structure and ground state.", "The crystal's relaxation began in space group Pm-3m with 2 atoms in the primitive cell, and didn't keep that symmetry.", "The crystal lies 6 meV per atom above another structure of this formula, one built by analogy in space group P31m.", "The magnetic order is undecided, since the lowest states are too close to rank with confidence. DFT often gives a metal weak moments that the real one lacks, so this one's may not be real.", "Against the structure on which the magnetic orders were first compared, the lowest one's relaxation strains the crystal by up to 10.8% and shifts atoms by up to 0.30 Å."]}, "run_times": {"this_property": ["Our DFT code, r²SCAN single point with Bader charges (8 atoms, 1,728 k-points, spin-polarised): 32 s on 16 vCPUs (AMD EPYC)."]}}